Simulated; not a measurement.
{"formula": "Sr2Ir5Si4", "space_group": "Fmmm", "property": "orbital make-up of the electronic states", "method": {"name": "r²SCAN, with Löwdin's projections of the states", "program": "our DFT code", "known_error": "In our tests on 61 crystals, our DFT code and VASP agreed within 0.05 eV on a centre and 1 point on a share nine times in ten, but another choice of orbitals often changes a share by 10 to 60% of itself, and typically moves a centre by 0.1 eV, or by 0.3 for an early metal's d and 0.7 for a metal's p."}, "notes": ["Our DFT code projects the states on free atoms' orbitals, made orthogonal by Löwdin's method, and our own script averages over energy, so counts and shares are approximate.", "A shell's centre is the mean energy of the middle 80% of its filled states, over all its element's atoms, and its marks are the means around their 10% and 90% points. Its count includes its share of the bonds, so a formally empty shell has one too.", "Energies are from the Fermi level, and states are counted down to −12 eV, or −17 for Si 3p. A shell may have gaps between its marks, so its centre is a mean and needn't be a level. Weight in a distant band can pull a mark far out, and the centre too.", "Densities of states are of both spins, and are converged to about 5%, except beside narrow peaks and in dips. Those at the Fermi level are averaged over about 0.1 eV, so beside a steep edge they take in its tail.", "The rest of the states lies in shells that aren't named, such as most elements' outer s, or in no orbital, as between the atoms. Most metals' empty p shells aren't projected on, so their neighbours' counts and shares take in part of that weight.", "The empty d shell of Sr is projected on for the shares, and not for the counts.", "The d shell of Sr is wide enough to take in part of the neighbours' states, so its weight at the Fermi level can be too high.", "These states are calculated without spin–orbit coupling, which would split Ir 5d."], "structure": {"cell": {"a": 5.703, "b": 10.063, "c": 13.8}, "sites": [["Sr", "8i", 0, 0, 0.3716], ["Ir", "4a", 0, 0, 0], ["Ir", "8e", 0.25, 0.25, 0], ["Ir", "8f", 0.25, 0.25, 0.25], ["Si", "16m", 0, 0.1634, 0.1275]], "relaxed_in": "r²SCAN", "starting_structure": "a calculated one from the Alexandria database"}, "values": {"filled_shells": {"Ir 5d": {"electrons_per_atom": 8.2, "centre_eV": -3.36, "lower_mark_eV": -6.2, "upper_mark_eV": -1.3}, "Si 3p": {"electrons_per_atom": 2.8, "centre_eV": -4.48, "lower_mark_eV": -7.1, "upper_mark_eV": -1.4}}, "states_at_the_fermi_level_per_eV_per_atom": 0.39, "mean_states_per_eV_per_atom_in_ranges_from_the_fermi_level": {"−1.5 to 0 eV": 0.46, "−0.3 to 0 eV": 0.3, "0 to 0.3 eV": 0.38, "0 to 1.5 eV": 0.35}, "shares_at_the_fermi_level_percent": {"Ir 5d": 37, "Si 3p": 23, "Sr 4d": 18, "the rest": 22}, "states_at_the_fermi_level_per_eV_per_atom_of_its_element": {"Sr 4d": 0.38, "Ir 5d": 0.32, "Si 3p": 0.25}}, "ground_state": {"method": "r²SCAN", "program": "our DFT code", "energy_above_hull_meV_per_atom": 49, "magnetic_order": "none"}, "notes_on_the_results": {"notes": ["Within 1.5 eV of the Fermi level the density of states, per eV and atom and averaged over about 0.1 eV, is highest (1.06) at the lower end of that range. Within 1.5 eV of the Fermi level it is lowest (0.23) at −0.60 eV."]}, "run_times": {"this_property": ["Our DFT code, r²SCAN single point with density of states, 2 runs (11 atoms, 8×8×8 k-mesh, 14×14×14 k-mesh for the density of states): 38 to 44 s each on 16 vCPUs (AMD EPYC).", "Of these, the runs added for the analysis of the shells (methods run: r²SCAN) used 10 vCPU-minutes.", "Of these, the runs added for the analysis of the Fermi level (methods run: r²SCAN) used 12 vCPU-minutes.", "A calculation may also rest on runs that weren't added for it."]}}